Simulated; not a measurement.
{"formula": "YPdCuGa2", "space_group": "I-4m2", "property": "optical response and colour of a metal", "method": {"name": "r²SCAN", "program": "dft", "known_error": "In our tests on 21 metals, its reflectance near 633 nm missed the measured one by 4 percentage points in the median, but by 19 to 28 in copper, TiN and AuAl₂, and in an earlier test by 38 in VN."}, "notes": ["The spectrum is that of independent particles, without local fields or spin–orbit coupling. The free electrons' damping isn't calculated, but taken as 0.1 eV. The transitions between bands are smeared by 0.1 eV, and their lifetimes, which would smooth peaks and dips, are left out.", "A reflectance is a flat surface's at normal incidence, and the colour is that of its mirror reflection in daylight. They and ε are means over polarisations. The film is free-standing and has that mean ε, and the sunlight is AM1.5G. The sphere is far smaller than the wavelength, and a value for a range is a mean over photon energy. The dip is the lowest clear local minimum from 390 to 750 nm, and its place is only rough.", "r²SCAN puts the filled d bands of Cu too high, so any transitions from them begin too low, in a true metal by some tenths of an eV.", "The lowest plasmon is taken as the first energy at which ε₁ rises through zero with an ε₂ under 2, or under 5 if that zero is sharp. The strongest peak of energy loss can lie far higher. Over 8 eV ε₁ often grazes zero, so the plasmon can be many eV wide, and another zero could have counted. Its energy hasn't been tested against measurement."], "structure": {"cell": {"a": 4.155, "c": 10.234}, "sites": [["Y", "2a", 0, 0, 0], ["Pd", "2c", 0, 0.5, 0.25], ["Cu", "2d", 0, 0.5, 0.75], ["Ga", "4e", 0, 0, 0.3789]], "relaxed_in": "r²SCAN", "starting_structure": "a calculated one from the Alexandria database"}, "values": {"unscreened_plasma_energy_of_free_electrons_eV": 5.97, "polarisation_of_plasmon_and_onset": "none, as they are those of the mean ε", "lowest_plasmon_eV": 13.94, "interband_onset_eV": null, "reflectance_percent": {"450 nm": 32, "550 nm": 59, "633 nm": 75, "650 nm": 78}, "permittivity_at_633_nm": {"ε1": -9.9, "ε2": 5.4}, "dip_in_reflectance": {"wavelength_nm": 450, "reflectance_percent": 32}, "interband_ε2": {"0.5 eV": 73, "0.75 eV": 45, "1 eV": 29, "1.25 eV": 20, "1.5 eV": 12, "2 eV": 4.9, "3 eV": 6.7, "5 eV": 9.2}, "plasmonic_quality_−ε1/ε2_at_633_nm": 1.8, "colour_CIELAB": {"L*": 82, "a*": 3, "b*": 28, "C*": 28}, "sunlight_absorbed_by_an_opaque_piece_percent": 30, "daylight_through_a_10_nm_film_percent": 55, "width_of_hyperbolic_range_eV": 0.0, "absorption_of_a_small_sphere_in_water_um2_per_um3": {"400 to 700 nm": 33, "700 to 1350 nm": 3.4}, "mean_interband_ε2_from_800_to_2500_nm": 32}, "ground_state": {"method": "r²SCAN", "program": "dft", "energy_above_hull_meV_per_atom": 52, "magnetic_order": "none"}, "notes_on_the_results": {"notes": ["The free electrons' plasma energy is 5.97 eV (5.9 across c and 6.0 along c). The mean ε₁ first rises through zero at 2.71 eV, but with an ε₂ of 6.0 that is too damped to count as a plasmon. The lowest zero that is sharp, or has little loss, is the plasmon at 13.94 eV. By axis, the lowest plasmons are: none under 8 eV (a zero at 2.88 eV is too damped) across c and 2.68 eV along c.", "Up to 8 eV, the mean ε₂ of the transitions between bands has a local peak of 9.3 at 5.1 eV. It is already over 1 at 0.3 eV, the lowest energy that is looked at, so no onset is given. A clear window, in which it stays under 1 just above the plasmon, is looked for only where the plasmon lies under 5 eV.", "At 633 nm, by axis, ε is −8.7 + 5.7i across c and −12 + 4.9i along c. Depending on the polarisation, it reflects 72% across c and 82% along c, a contrast of 10 points.", "Between 0.5 and 5 eV, a small sphere of it in water absorbs with its most prominent peak at 2.46 eV, where its cross-section for each volume is 60 μm² per μm³ and ε is −3.5 + 2.5i for the polarisation that absorbs most. The sphere's plasmon needs ε₁ near −3.5 and a small ε₂.", "From 2.69 eV to 2.88 eV, ε₁ is negative for one polarisation and positive for another, and that is the widest of several such stretches. But to count as hyperbolic it has to be larger in size than ε₂ in both, and no such range is 0.05 eV wide. Within that stretch it comes nearest at 2.69 eV, where ε is −0.23 + 7.5i across c and 0.14 + 2.9i along c."]}, "run_times": {"this_property": ["r²SCAN single point with independent-particle optics (5 atoms, 864 k-points, 76 bands, k·p interpolation between the k-points): 1.7 min on 4 vCPUs (Intel Xeon)."]}}